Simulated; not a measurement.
{"material": "amorphous Al₀.₈Ca₀.₂O₁.₄ on GaP", "family": "amorphous insulators on silicon, germanium and other cubic channels", "design": {"channel": "GaP", "host": "Al", "guest": "Ca", "share": 0.2, "nitrogen": 0}, "what": "band alignment of amorphous Al₀.₈Ca₀.₂O₁.₄ and GaP(001), as the mean of 10 stacks", "method": "A stack is periodic, with two abrupt interfaces on GaP(001), and has no native oxide, interlayer or hydrogen. No fixed charge is added. Both of the channel's faces end in Ga. The insulator has just enough extra anions to take the electrons of the faces' cut bonds. The insulator was melted and quenched between the faces by the learned potential PET-MAD, with every mass set to 25 u, under restraints that keep the channel whole, its back bonds free of anions, the anions apart and the film unpolarised. Then r²SCAN relaxed it for up to about eight steps at one k-point, with the channel's inner planes held, and lined up the two sides by the potentials at their atoms. The insulator's edges are medians over 6 cells of the glass alone, which PET-MAD quenched and r²SCAN relaxed. They are from PBE0 with 1/ε∞ of exact exchange, in one snapshot of PET-MAD's zero-point and 300 K vibrations. The channel's edges are HSE06's at r²SCAN's lattice, with the valence edge raised as spin–orbit coupling raises r²SCAN's. The code is our DFT code, but for the channel's lattice and spin–orbit shift and the glass's ε∞, which are VASP's. VASP is version 6.6.1, in our patched build r9 for the channel, and our patched build r10 for the permittivity. Stacks and cells of the glass are tested by their structures, with limits of our own, and those that fail are left out of the means. A stack fails if no chain of bonds leads through its insulator, if it holds a molecule of N₂, or if it partly crystallised. A cell of the glass fails for either of the last two reasons, and also counts as partly crystallised if neighbouring cations' bond-order vectors q₆ overlap by over 0.5 on average. One with a bond between two anions is also run in r²SCAN on 2×2×2 k-points, and fails unless it has a gap of at least 0.5 eV there. Any that fail several tests are counted under only one. The method's own check against measurements was made without these tests. PET-MAD gives forces in two ways, as the gradient of its energy and by a quicker direct prediction, which needn't agree with it. The glass alone was quenched with the gradient. The stacks, and the glasses in the method's own check against measurements, were quenched with the direct forces. On average, the middles of the stacks' films are 92% as dense as the glass. The optical permittivity is from r²SCAN in VASP.", "check_against_measurements": {"summary": "This method failed its check, against internal photoemission from one group on 12 channels and photoemission from seven groups on silicon. Between channels, a change in the insulator's conduction edge over the channel's valence edge was 0.68 eV off (root mean square), where 0.5 was allowed and predicting no change gives 0.70. A change of insulator was 0.69 eV off for electrons, against 0.64, and 0.87 for holes, against 0.92. Without silica, both were about twice as far off as predicting no change. Against internal photoemission, the conduction edges of insulators other than silica lay 0.5 eV too low on silicon, on average, and 0.5 eV too high on germanium. Barriers for holes were 0.7 eV too high on average, and Al₂O₃'s and HfO₂'s on silicon 0.9 to 2.3 eV too high. Nine of the alloy channels weren't compared, SiGe among them. The channel's gap, which the barrier for electrons subtracts, is unchecked, as are the density, the permittivity and the bonds.", "properties": {}}, "caveats": ["The potential feels no long-range field, and it sets where the ions near the interface end up, and so the interface's dipole. Melting eight pairs again in r²SCAN moved their mean barriers by up to 0.7 eV, and the standard errors leave that out.", "A stack has a gap if r²SCAN gives it over 0.3 eV at its one k-point. The others are averaged in, and the mean is unsound if they are the majority.", "By our own rule, a cell is partly crystallised if its cations' strongest Bragg peak is over half a perfect crystal's. Glassy ones have 0.15 to 0.4 of it, and some lie between.", "The hybrid's gaps of these glasses can miss those of real films by about 2 eV either way. Silica's is 9.9 eV against a measured 8.9 (Afanas'ev and Stesmans, 2000)."], "against_photoemission": "This very pair wasn't compared. In the check's Al₂O₃ on GaP, the insulator's conduction edge over the channel's valence edge is 0.21 eV below one group's measured value, and the barrier for holes is 1.27 eV above what follows from that group's gap of the insulator. This design may miss by another amount.", "percent_of_stacks_with_a_gap": 100.0, "channel_gap_ev": 2.237, "values": {"electron_barrier_ev": 1.853, "hole_barrier_ev": 2.873, "insulator_gap_ev": 6.963, "density_g_cm3": 2.839, "optical_permittivity": 2.676}, "standard_errors_of_sampling": {"electron_barrier_ev": 0.126, "hole_barrier_ev": 0.149, "insulator_gap_ev": 0.078, "density_g_cm3": 0.044, "optical_permittivity": 0.029}, "standard_deviation_between_stacks_ev": 0.377, "with_the_glass_edges_from": {"r2scan": {"electron_barrier_ev": 0.991, "hole_barrier_ev": 0.928}, "hse06": {"electron_barrier_ev": 1.228, "hole_barrier_ev": 1.752}, "dielectric_dependent_pbe0_at_rest": {"electron_barrier_ev": 1.946, "hole_barrier_ev": 3.006}}, "tests_of_the_structures": {"stacks": {"calculated": 10, "passed": 10}, "cells_of_the_glass": {"calculated": 6, "passed": 6}}, "definitions": "The barrier for holes is the channel's valence edge less the insulator's, and that for electrons is the insulator's conduction edge less the channel's. By our own rule, the glass's valence edge passes over one filled level for every 20 anions, which in oxides usually puts it 0.2 to 0.7 eV under the highest, and with nitrogen can put it further. Its conduction edge passes over up to as many empty levels that are spread over fewer than ten atoms.", "run_times": ["r²SCAN and HSE06 on the channel's crystal in our DFT code (8 atoms): 15 s on 16 vCPUs (AMD EPYC).", "melt and quench of the insulator on the channel with PET-MAD, 10 runs (244 atoms): 553 to 1,349 s each on 16 vCPUs (AMD EPYC, Intel Xeon).", "r²SCAN relaxation of the stack in our DFT code, 10 runs (244 atoms): 131 to 268 s each on 16 vCPUs (AMD EPYC, Intel Xeon).", "melt, quench and vibrations of the glass with PET-MAD, on its energy's gradient, 6 runs (120 atoms): 3,834 to 4,713 s each on 4 vCPUs (AMD EPYC, Intel Xeon).", "r²SCAN relaxation of the glass in our DFT code, 6 runs (120 atoms): 92 to 249 s each on 16 vCPUs (AMD EPYC, Intel Xeon).", "levels of the glass in our DFT code, once with HSE06 and twice with dielectric-dependent PBE0, 6 runs (120 atoms): 157 to 395 s each on 16 vCPUs (AMD EPYC, Intel Xeon)."]}